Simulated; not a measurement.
{"material": "amorphous Al₆₀La₄₀ oxynitride with 44% N", "nominal_atomic_percent": {"Al": 26.91, "La": 17.94, "N": 24.26, "O": 30.88}, "how_its_cells_were_made": "The learned potential PET-MAD-S 1.6 cooled 6 melts of about 97 atoms (starting temperature 3300 to 4000 K) at 73 to 87 K/ps, with its pressure corrected to DFT's, to 45% of their starting temperature, and then to 300 K in a few ps. VASP, in r²SCAN+rVV10 without spin, then relaxed each glass's atoms and volume at 0 K. Springs kept the hot anions from pairing. So fast a quench leaves more disorder than a real glass has, and the composition may really crystallise or unmix.", "cell": "Number 6 of 6. One cell's values scatter about the glass's.", "atoms_in_the_cell": {"Al": 26, "La": 18, "N": 24, "O": 30}, "structure": {"method": "A learned potential's quench, last relaxed in r²SCAN+rVV10 by our DFT code.", "cubic_cell_side_angstrom": 11.154, "positions_angstrom": {"Al": [[4.32, 1.8, 9.63], [0.71, 5.76, 2.6], [6.69, 9.32, 0.87], [6.47, 0.43, 9.55], [10.77, 8.94, 8.57], [9.37, 0.41, 3.04], [10.36, 10.17, 5.59], [8.86, 2.48, 8.97], [5.42, 4.94, 8.09], [2.18, 10.58, 9.98], [6.26, 0.89, 1.16], [9.64, 2.24, 5.63], [3.43, 10.57, 1.8], [2.94, 9.7, 4.88], [9.48, 7.62, 0.52], [10.74, 5.86, 8.39], [10.73, 2.73, 3.29], [8.26, 8.7, 3.23], [8.31, 4.55, 6.94], [8.05, 0.35, 6.9], [10.84, 4.8, 5.38], [4.23, 2.56, 2.57], [3.56, 5.23, 1.31], [7.82, 2.38, 2.5], [7.96, 5.64, 9.5], [4.54, 6.93, 6.36]], "La": [[9.19, 10.73, 10.78], [8.0, 7.86, 6.44], [10.0, 4.33, 0.36], [5.96, 0.08, 4.17], [0.57, 1.29, 8.09], [1.46, 7.49, 10.74], [4.68, 9.84, 7.39], [0.65, 9.35, 2.58], [7.01, 5.08, 4.0], [2.07, 1.4, 4.7], [2.37, 4.28, 8.61], [1.07, 7.61, 6.21], [1.62, 1.83, 0.87], [4.7, 7.67, 3.03], [2.77, 4.9, 5.03], [5.04, 2.44, 6.52], [6.14, 4.03, 0.22], [5.04, 7.64, 9.93]], "N": [[9.52, 9.93, 3.92], [3.0, 9.34, 3.1], [10.16, 8.81, 6.83], [3.37, 8.24, 5.85], [8.95, 5.95, 8.01], [9.85, 0.58, 6.41], [0.35, 3.9, 2.12], [8.45, 8.85, 1.39], [3.12, 1.11, 2.48], [6.92, 10.02, 10.31], [6.0, 2.15, 2.55], [0.6, 6.06, 4.42], [0.14, 3.01, 5.04], [9.01, 2.11, 3.85], [3.77, 5.59, 7.35], [3.91, 0.02, 5.52], [8.15, 0.73, 1.6], [11.08, 7.02, 1.37], [6.52, 4.41, 6.7], [5.78, 1.65, 10.76], [0.59, 10.41, 9.0], [1.93, 10.23, 0.64], [2.55, 1.33, 9.78], [6.17, 5.68, 9.57]], "O": [[5.6, 7.97, 0.91], [5.33, 10.56, 1.56], [8.66, 6.22, 10.99], [0.33, 5.08, 9.79], [2.52, 5.99, 2.48], [4.62, 3.41, 8.87], [6.56, 9.19, 3.58], [9.07, 4.78, 5.36], [5.0, 6.15, 4.82], [3.88, 3.11, 4.23], [7.0, 1.37, 5.9], [8.18, 3.82, 9.84], [3.28, 6.01, 10.88], [9.22, 3.03, 7.31], [7.13, 10.02, 6.76], [10.27, 1.99, 9.92], [1.07, 10.05, 5.09], [0.47, 5.19, 6.99], [3.3, 9.29, 9.38], [0.56, 7.38, 8.55], [5.17, 0.78, 8.37], [7.97, 0.96, 8.68], [5.75, 7.69, 7.38], [8.03, 3.99, 1.82], [10.07, 8.55, 10.22], [11.1, 0.97, 2.64], [2.54, 2.78, 6.76], [3.58, 3.48, 1.14], [5.2, 5.39, 2.01], [8.03, 7.12, 4.08]]}}, "density": {"method": "The volume that VASP's r²SCAN+rVV10 gave after the learned potential's quench.", "known_error": "It was 4% from the measured density (root mean square) in 45 oxide glasses and dense films.", "g_per_cm3": 4.81}, "thermal_conductivity": {"method": "Calculated by the harmonic theory of Allen and Feldman, in r²SCAN+rVV10 without spin, by our plane-wave PAW DFT code. That relaxed the cell's atoms again at its volume, to 0.003 eV/Å, and found its force constants by perturbation theory, at 500 eV and Γ. They were interpolated to 4×4×4 wavevectors, with the long-ranged forces of the Born charges. A mode's diffusivity sums its couplings to the others by the heat flux, and we gave that sum's delta function a Gaussian's standard deviation of 1.2 meV, which is four spacings of the lower half of the modes. The modes have Bose–Einstein statistics, and the structure is frozen at every temperature. Anharmonicity, the long free paths of sound waves, any electrons' heat and a film's interfaces are left out.", "known_error": "It usually reads low, and it failed its check on films. For about 55 bulk oxide glasses at room temperature, it gave a median 0.8 of the measured value, and 0.65 to 1.1 for eight in ten. About a quarter of those were measured as diffusivities, which we multiplied by our own heat capacities. For 19 oxide and nitride films the median was 0.8 too, but that range was 0.5 to 1.6, and it predicted the changes between one laboratory's films no better than assuming none. In–Zn and In–Ga–Zn oxides read 0.45 to 0.75, and no oxide of Hf or Zr could be checked. Other temperatures are nearly unchecked, and the cold values can be much lower still, as Si₃N₄'s was at 100 K.", "at_300_k_w_per_m_k": 0.801, "along_x_y_and_z_at_300_k_w_per_m_k": [0.751, 0.797, 0.854], "by_temperature_w_per_m_k": {"100 K": 0.362, "150 K": 0.526, "200 K": 0.648, "250 K": 0.737, "300 K": 0.801, "400 K": 0.881, "500 K": 0.926, "600 K": 0.953}}, "dielectric_response": {"method": "Perturbation theory in r²SCAN+rVV10 by our DFT code, on a shifted 2×2×2 mesh, with the ions' part from the harmonic modes at Γ. One soft mode can dominate that part in a cell.", "known_error": "These weren't themselves checked against measurements. In 356 oxide cells both constants were a median 2% above those of a method in VASP, whose static constant erred by about 25% against measured oxides. That one was 1.6 to 1.8 times too high for five of nine films with much La or Zr, and only 0.4 to 0.6 of the four highest measured constants, those of Nb₂O₅, SrTa₂O₆, LaLuO₃ and a bismuth borate.", "electronic_dielectric_constant": 4.45, "static_dielectric_constant": 20.5, "mean_born_charges_e": {"Al": 2.54, "La": 3.99, "N": -2.75, "O": -2.39}}, "run_times": ["r²SCAN+rVV10 relaxation, perturbation theory with a field and Allen–Feldman sums in our DFT code (98 atoms): 419 s on 16 vCPUs (AMD EPYC)."]}